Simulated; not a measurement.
{"series": "Core levels of the products of the adsorption of compounds of W on bare Ru(0001)", "what_changes": "the ligands", "about": "These values are gathered from the members' own records, and the series may have further members that aren't given here. A pair of members is compared in the methods that have both. The methods disagree on it if two put it in opposite orders, each by more than any stated margin, and it's otherwise too close to tell if one is within that margin. Signs are counted likewise. A percentage is null where the mean size is within the margin. Agreement between methods doesn't show that they're right.", "quantities": [{"quantity": "W 4f7/2 binding energy from the Fermi level, in eV", "methods_and_checks": ["Plane-wave PAW DFT in VASP 6.6.1, as the difference of total energies with and without a core hole, corrected on a surface for the hole's periodic images. Each functional takes the same structure, which r²SCAN+rVV10 in our DFT code relaxed, mostly from a learned potential's proposal. Each element's binding energies are tied to one measured line, so the functionals' agreement on their size shows little, and it's their changes between members that test them. The runs have a frozen core, and on our test molecules r²SCAN's 2p shifts of Al, Si, P and S were on average 6 to 7% larger than all-electron PySCF's, by up to 0.6 eV, and some metals' were off by as large a share or more. A small shift whose initial- and final-state parts nearly cancel can be off by a larger one. A member with unlike atoms of an element gives the sort that its note names. Unless the quantity names an element, that atom can be of another element from one member to the next, as the one that binds comes first. Outside metals each face has its own zero, its vacuum level, so a change of binding energy between faces includes that of their potentials, and spectra wouldn't show it as it stands. Members can differ in their site and coverage, and their own records have the known errors."], "members": [{"member": "WOCl4", "note": "4f7/2 of W in Cl3OW, bonded to O and 3 Cl, and to 2 Ru of the surface; its sort is unchecked against measurements", "r²SCAN": 32.71, "RPBE": 32.59, "PBEsol": 32.57}, {"member": "WCl5", "note": "4f7/2 of W in Cl3W, bonded to 3 Cl, and to 3 Ru of the surface; its sort is unchecked against measurements", "r²SCAN": 32.06, "RPBE": 32.0, "PBEsol": 32.0}, {"member": "WCl6", "note": "4f7/2 of W in Cl4W, bonded to 4 Cl, and to 3 Ru of the surface; its own record has a doubt; its sort is unchecked against measurements", "r²SCAN": 32.18, "RPBE": 32.16, "PBEsol": 32.16}, {"member": "W(CO)6", "note": "4f7/2 of W in C5O5W, bonded to 5 C, and to 3 Ru of the surface; its sort is unchecked against measurements", "r²SCAN": 31.07, "RPBE": 31.09, "PBEsol": 31.06}, {"member": "W(NtBu)2(NMe2)2", "note": "4f7/2 of W in C10H24N3W, bonded to 3 N, and to Ru of the surface; its sort is unchecked against measurements", "r²SCAN": 32.09, "RPBE": 31.99, "PBEsol": 31.95}], "agreement": {"margin": 0.1, "all methods": {"on_each_member's_sign": {"agree": 5, "disagree": 0}, "on_each_pair's_order": {"agree": 8, "disagree": 0, "too_close_to_tell": 2}}, "RPBE against r²SCAN": {"on_each_member's_sign": {"agree": 5, "disagree": 0}, "on_each_pair's_order": {"agree": 8, "disagree": 0, "too_close_to_tell": 2}, "mean_difference": -0.056, "mean_absolute_difference_as_percent_of_the_mean_size": 0.2, "mean_absolute_difference_in_changes_between_members_as_percent_of_their_mean_size": 10.6}, "PBEsol against r²SCAN": {"on_each_member's_sign": {"agree": 5, "disagree": 0}, "on_each_pair's_order": {"agree": 8, "disagree": 0, "too_close_to_tell": 2}, "mean_difference": -0.074, "mean_absolute_difference_as_percent_of_the_mean_size": 0.2, "mean_absolute_difference_in_changes_between_members_as_percent_of_their_mean_size": 11.2}}}, {"quantity": "shift of the named atom's line from the free molecule's, in eV", "methods_and_checks": ["Plane-wave PAW DFT in VASP 6.6.1, as the difference of total energies with and without a core hole, corrected on a surface for the hole's periodic images. Each functional takes the same structure, which r²SCAN+rVV10 in our DFT code relaxed, mostly from a learned potential's proposal. Each element's binding energies are tied to one measured line, so the functionals' agreement on their size shows little, and it's their changes between members that test them. The runs have a frozen core, and on our test molecules r²SCAN's 2p shifts of Al, Si, P and S were on average 6 to 7% larger than all-electron PySCF's, by up to 0.6 eV, and some metals' were off by as large a share or more. A small shift whose initial- and final-state parts nearly cancel can be off by a larger one. A member with unlike atoms of an element gives the sort that its note names. Unless the quantity names an element, that atom can be of another element from one member to the next, as the one that binds comes first. Outside metals each face has its own zero, its vacuum level, so a change of binding energy between faces includes that of their potentials, and spectra wouldn't show it as it stands. Members can differ in their site and coverage, and their own records have the known errors."], "members": [{"member": "WOCl4", "note": "4f7/2 of W in Cl3OW, bonded to O and 3 Cl, and to 2 Ru of the surface; counted from free WOCl4's W bonded to O and 4 Cl; its sort is unchecked against measurements", "r²SCAN": -5.13, "RPBE": -4.95, "PBEsol": -4.67}, {"member": "WCl6", "note": "4f7/2 of W in Cl4W, bonded to 4 Cl, and to 3 Ru of the surface; counted from free WCl6's W bonded to 6 Cl; its own record has a doubt; its sort is unchecked against measurements", "r²SCAN": -5.95, "RPBE": -5.62, "PBEsol": -5.29}, {"member": "W(NtBu)2(NMe2)2", "note": "4f7/2 of W in C10H24N3W, bonded to 3 N, and to Ru of the surface; counted from free W(NtBu)2(NMe2)2's W bonded to 4 N; its sort is unchecked against measurements", "r²SCAN": -1.01, "RPBE": -1.0, "PBEsol": -0.74}], "agreement": {"margin": 0.1, "all methods": {"on_each_member's_sign": {"agree": 3, "disagree": 0}, "on_each_pair's_order": {"agree": 3, "disagree": 0}}, "RPBE against r²SCAN": {"on_each_member's_sign": {"agree": 3, "disagree": 0}, "on_each_pair's_order": {"agree": 3, "disagree": 0}, "mean_difference": 0.173, "mean_absolute_difference_as_percent_of_the_mean_size": 4.3, "mean_absolute_difference_in_changes_between_members_as_percent_of_their_mean_size": 6.5}, "PBEsol against r²SCAN": {"on_each_member's_sign": {"agree": 3, "disagree": 0}, "on_each_pair's_order": {"agree": 3, "disagree": 0}, "mean_difference": 0.463, "mean_absolute_difference_as_percent_of_the_mean_size": 11.5, "mean_absolute_difference_in_changes_between_members_as_percent_of_their_mean_size": 7.9}}}, {"quantity": "Cl 2p3/2 binding energy from the Fermi level, in eV", "methods_and_checks": ["Plane-wave PAW DFT in VASP 6.6.1, as the difference of total energies with and without a core hole, corrected on a surface for the hole's periodic images. Each functional takes the same structure, which r²SCAN+rVV10 in our DFT code relaxed, mostly from a learned potential's proposal. Each element's binding energies are tied to one measured line, so the functionals' agreement on their size shows little, and it's their changes between members that test them. The runs have a frozen core, and on our test molecules r²SCAN's 2p shifts of Al, Si, P and S were on average 6 to 7% larger than all-electron PySCF's, by up to 0.6 eV, and some metals' were off by as large a share or more. A small shift whose initial- and final-state parts nearly cancel can be off by a larger one. A member with unlike atoms of an element gives the sort that its note names. Unless the quantity names an element, that atom can be of another element from one member to the next, as the one that binds comes first. Outside metals each face has its own zero, its vacuum level, so a change of binding energy between faces includes that of their potentials, and spectra wouldn't show it as it stands. Members can differ in their site and coverage, and their own records have the known errors."], "members": [{"member": "WOCl4", "note": "2p3/2 of Cl, bonded to 3 Ru of the surface; its sort is unchecked against measurements", "r²SCAN": 198.86, "RPBE": 198.93, "PBEsol": 198.99}, {"member": "WCl5", "note": "2p3/2 of Cl, bonded to 3 Ru of the surface; its sort is unchecked against measurements", "r²SCAN": 198.78, "RPBE": 198.86, "PBEsol": 198.92}, {"member": "WCl6", "note": "2p3/2 of Cl, bonded to 3 Ru of the surface; its sort is unchecked against measurements", "r²SCAN": 198.79, "RPBE": 198.88, "PBEsol": 198.95}], "agreement": {"margin": 0.1, "all methods": {"on_each_member's_sign": {"agree": 3, "disagree": 0}, "on_each_pair's_order": {"agree": 0, "disagree": 0, "too_close_to_tell": 3}}, "RPBE against r²SCAN": {"on_each_member's_sign": {"agree": 3, "disagree": 0}, "on_each_pair's_order": {"agree": 0, "disagree": 0, "too_close_to_tell": 3}, "mean_difference": 0.08, "mean_absolute_difference_as_percent_of_the_mean_size": 0.0, "mean_absolute_difference_in_changes_between_members_as_percent_of_their_mean_size": null}, "PBEsol against r²SCAN": {"on_each_member's_sign": {"agree": 3, "disagree": 0}, "on_each_pair's_order": {"agree": 0, "disagree": 0, "too_close_to_tell": 3}, "mean_difference": 0.143, "mean_absolute_difference_as_percent_of_the_mean_size": 0.1, "mean_absolute_difference_in_changes_between_members_as_percent_of_their_mean_size": null}}}, {"quantity": "O 1s binding energy from the Fermi level, in eV", "methods_and_checks": ["Plane-wave PAW DFT in VASP 6.6.1, as the difference of total energies with and without a core hole, corrected on a surface for the hole's periodic images. Each functional takes the same structure, which r²SCAN+rVV10 in our DFT code relaxed, mostly from a learned potential's proposal. Each element's binding energies are tied to one measured line, so the functionals' agreement on their size shows little, and it's their changes between members that test them. The runs have a frozen core, and on our test molecules r²SCAN's 2p shifts of Al, Si, P and S were on average 6 to 7% larger than all-electron PySCF's, by up to 0.6 eV, and some metals' were off by as large a share or more. A small shift whose initial- and final-state parts nearly cancel can be off by a larger one. A member with unlike atoms of an element gives the sort that its note names. Unless the quantity names an element, that atom can be of another element from one member to the next, as the one that binds comes first. Outside metals each face has its own zero, its vacuum level, so a change of binding energy between faces includes that of their potentials, and spectra wouldn't show it as it stands. Members can differ in their site and coverage, and their own records have the known errors."], "members": [{"member": "WOCl4", "note": "1s of O in Cl3OW, bonded to W, and to Ru of the surface; its sort is unchecked against measurements", "r²SCAN": 530.26, "RPBE": 530.32, "PBEsol": 530.49}, {"member": "W(CO)6", "note": "1s of O in C5O5W, bonded to C, and to Ru of the surface; the mean of 1 at 530.61 and 1 at 531.31 in r²SCAN; its sort is unchecked against measurements", "r²SCAN": 530.96, "RPBE": 530.96, "PBEsol": 531.1}], "agreement": {"margin": 0.1, "all methods": {"on_each_member's_sign": {"agree": 2, "disagree": 0}, "on_each_pair's_order": {"agree": 1, "disagree": 0}}, "RPBE against r²SCAN": {"on_each_member's_sign": {"agree": 2, "disagree": 0}, "on_each_pair's_order": {"agree": 1, "disagree": 0}, "mean_difference": 0.03, "mean_absolute_difference_as_percent_of_the_mean_size": 0.0, "mean_absolute_difference_in_changes_between_members_as_percent_of_their_mean_size": 8.6}, "PBEsol against r²SCAN": {"on_each_member's_sign": {"agree": 2, "disagree": 0}, "on_each_pair's_order": {"agree": 1, "disagree": 0}, "mean_difference": 0.185, "mean_absolute_difference_as_percent_of_the_mean_size": 0.0, "mean_absolute_difference_in_changes_between_members_as_percent_of_their_mean_size": 12.9}}}, {"quantity": "shift from the substrate's own line, of a surface atom that the species has changed, in eV", "methods_and_checks": ["Plane-wave PAW DFT in VASP 6.6.1, as the difference of total energies with and without a core hole, corrected on a surface for the hole's periodic images. Each functional takes the same structure, which r²SCAN+rVV10 in our DFT code relaxed, mostly from a learned potential's proposal. Each element's binding energies are tied to one measured line, so the functionals' agreement on their size shows little, and it's their changes between members that test them. The runs have a frozen core, and on our test molecules r²SCAN's 2p shifts of Al, Si, P and S were on average 6 to 7% larger than all-electron PySCF's, by up to 0.6 eV, and some metals' were off by as large a share or more. A small shift whose initial- and final-state parts nearly cancel can be off by a larger one. A member with unlike atoms of an element gives the sort that its note names. Unless the quantity names an element, that atom can be of another element from one member to the next, as the one that binds comes first. Outside metals each face has its own zero, its vacuum level, so a change of binding energy between faces includes that of their potentials, and spectra wouldn't show it as it stands. Members can differ in their site and coverage, and their own records have the known errors."], "members": [{"member": "WOCl4", "note": "3d5/2 of surface Ru bonded to 9 Ru, and to O of the species; its sort is unchecked against measurements", "r²SCAN": -0.07, "RPBE": -0.07, "PBEsol": -0.05}, {"member": "WCl5", "note": "3d5/2 of surface Ru bonded to 9 Ru, and to W of the species; its sort is unchecked against measurements", "r²SCAN": -0.01, "RPBE": -0.04, "PBEsol": -0.05}, {"member": "WCl6", "note": "3d5/2 of surface Ru bonded to 9 Ru, and to W of the species; its sort is unchecked against measurements", "r²SCAN": -0.16, "RPBE": -0.11, "PBEsol": -0.11}, {"member": "W(CO)6", "note": "3d5/2 of surface Ru bonded to 9 Ru, and to 2 C of the species; its sort is unchecked against measurements", "r²SCAN": -0.27, "RPBE": -0.25, "PBEsol": -0.25}, {"member": "W(NtBu)2(NMe2)2", "note": "3d5/2 of surface Ru bonded to 9 Ru, and to N of the species; its sort is unchecked against measurements", "r²SCAN": -0.13, "RPBE": -0.13, "PBEsol": -0.11}], "agreement": {"margin": 0.1, "all methods": {"on_each_member's_sign": {"agree": 3, "disagree": 0, "too_close_to_tell": 2}, "on_each_pair's_order": {"agree": 4, "disagree": 0, "too_close_to_tell": 6}}, "RPBE against r²SCAN": {"on_each_member's_sign": {"agree": 3, "disagree": 0, "too_close_to_tell": 2}, "on_each_pair's_order": {"agree": 4, "disagree": 0, "too_close_to_tell": 6}, "mean_difference": 0.008, "mean_absolute_difference_as_percent_of_the_mean_size": 15.6, "mean_absolute_difference_in_changes_between_members_as_percent_of_their_mean_size": 29.5}, "PBEsol against r²SCAN": {"on_each_member's_sign": {"agree": 3, "disagree": 0, "too_close_to_tell": 2}, "on_each_pair's_order": {"agree": 4, "disagree": 0, "too_close_to_tell": 6}, "mean_difference": 0.014, "mean_absolute_difference_as_percent_of_the_mean_size": 23.4, "mean_absolute_difference_in_changes_between_members_as_percent_of_their_mean_size": 29.5}}}, {"quantity": "C 1s binding energy from the Fermi level, in eV", "methods_and_checks": ["Plane-wave PAW DFT in VASP 6.6.1, as the difference of total energies with and without a core hole, corrected on a surface for the hole's periodic images. Each functional takes the same structure, which r²SCAN+rVV10 in our DFT code relaxed, mostly from a learned potential's proposal. Each element's binding energies are tied to one measured line, so the functionals' agreement on their size shows little, and it's their changes between members that test them. The runs have a frozen core, and on our test molecules r²SCAN's 2p shifts of Al, Si, P and S were on average 6 to 7% larger than all-electron PySCF's, by up to 0.6 eV, and some metals' were off by as large a share or more. A small shift whose initial- and final-state parts nearly cancel can be off by a larger one. A member with unlike atoms of an element gives the sort that its note names. Unless the quantity names an element, that atom can be of another element from one member to the next, as the one that binds comes first. Outside metals each face has its own zero, its vacuum level, so a change of binding energy between faces includes that of their potentials, and spectra wouldn't show it as it stands. Members can differ in their site and coverage, and their own records have the known errors."], "members": [{"member": "W(CO)6", "note": "1s of C in CO, bonded to O, and to 3 Ru of the surface; its sort is unchecked against measurements", "r²SCAN": 285.07, "RPBE": 285.03, "PBEsol": 285.23}, {"member": "W(NtBu)2(NMe2)2", "note": "1s of C in C2H6N, bonded to 3 H and N; its sort is unchecked against measurements", "r²SCAN": 285.05, "RPBE": 285.0, "PBEsol": 284.98}], "agreement": {"margin": 0.1, "all methods": {"on_each_member's_sign": {"agree": 2, "disagree": 0}, "on_each_pair's_order": {"agree": 0, "disagree": 0, "too_close_to_tell": 1}}, "RPBE against r²SCAN": {"on_each_member's_sign": {"agree": 2, "disagree": 0}, "on_each_pair's_order": {"agree": 0, "disagree": 0, "too_close_to_tell": 1}, "mean_difference": -0.045, "mean_absolute_difference_as_percent_of_the_mean_size": 0.0, "mean_absolute_difference_in_changes_between_members_as_percent_of_their_mean_size": null}, "PBEsol against r²SCAN": {"on_each_member's_sign": {"agree": 2, "disagree": 0}, "on_each_pair's_order": {"agree": 0, "disagree": 0, "too_close_to_tell": 1}, "mean_difference": 0.045, "mean_absolute_difference_as_percent_of_the_mean_size": 0.0, "mean_absolute_difference_in_changes_between_members_as_percent_of_their_mean_size": null}}}]}